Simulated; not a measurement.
{"step": "SiI3N(C(CH3)(NCH3))(CH3)* → SiI2N(C(CH3)(NCH3))(CH3)* + I*", "face": "IrSi(011)", "about": "Part of a network of reactions for the thermal atomic layer deposition of IrSi on itself. The slab was cut from the crystal at rev-vdW-DF2's lattice (a = 5.556, b = 3.295, c = 6.265 Å), and is 7.4 Å thick, with its lowest 50% of atoms held and Si outermost. In rev-vdW-DF2 it had the lowest surface energy, by only 1 to 3%, of 38 endings of 9 low-index faces that aren't polar, each in its smallest cell, at chemical potentials midway between those of the film's equilibria with its two neighbouring solids. In rev-vdW-DF2's tests of this slab with Cl, CO and an adatom, a finer k-mesh than the energies' moved an energy of adsorption by up to 0.03 eV (1.6%), and more held layers by 0.07 eV (4.1%), where the percentages are of those energies' mean size.", "method": "Plane-wave PAW DFT in our DFT code. rev-vdW-DF2 made the structures and vibrations, from starts that learned potentials proposed, and r²SCAN+rVV10, optB88-vdW and RPBE are single points on those structures. optB88-vdW is close kin to rev-vdW-DF2, so their agreement shows little, and RPBE has no dispersion, so it binds large fragments too weakly. A star marks what is adsorbed. Each fragment is alone in its cell on a clean face, where a film that grows is crowded and rough. Energies are electronic, with no zero-point energy unless they say so. The slab is Ir48Si48, with its lowest 48 atoms held, in a cell of 1.57 nm² by 27.5 Å, with a dipole correction. Its k-mesh is 2×2 shifted for structures and 2×2 shifted for energies, which are extrapolated from a Gaussian smearing of 0.2 eV. Each energy had a search for lower electronic states. rev-vdW-DF2's also tested for a magnet, and the other methods have spin only where it found one. Wavenumbers are with the slab held still, so by the reduced mass the stretch of a bond to one of its atoms is too low, by up to about half where that atom is much the lighter. Reactants and products are each at their lowest found, and apart, from runs that aren't among those timed here. For a metal complex that any cycle doses, a whole silane, H2, O2, O3 and N2O, that is only among the forms in which it lands from the gas. Free molecules and solids were relaxed in rev-vdW-DF2 too, in cells and meshes of their own, and each method has one cutoff for them and the slab. Atoms count as bonded within 1.22 times the sum of their covalent radii plus 0.1 Å, and hollows of different stacking aren't told apart.", "search": "The learned potential PET-MAD began 18 scans and 40 guesses with the bonds half made, and refined the lowest, which it also tried at 24 other places. Another learned potential climbed from 32 copies of the lowest tops. DFT tried 3 of the lowest paths, and a lower one may exist. Moves between sites and conformers are taken to be faster than the step. One calculator jumped between all these structures, which is the likely cause of any warning on its trajectory's energy.", "known_errors": ["Against 15 barriers of small molecules on Ru, Rh, Ir and NiAl, derived from measurements (three are those of functionals that match molecular beams, one of them RPBE), the mean absolute error was 0.41 eV (46% of the mean size) in rev-vdW-DF2, 0.50 (55%) in r²SCAN+rVV10, 0.35 (39%) in optB88-vdW and 0.16 (18%) in RPBE. On average rev-vdW-DF2 put the 7 from the gas 0.56 eV (77%) too low, the 5 splittings on the surface 0.29 eV (31%) too low and the 3 recombinations 0.28 eV (22%) too high. In rev-vdW-DF2, 29 differences between them of over 0.2 eV (0.87 on average) were 58% off, and 86% had the right sign. So rev-vdW-DF2 missed our pass mark (0.2 eV and 25%, with differences under 50% off and 85% right in sign). RPBE met it. Trends between faces are barely tested. No measured case had a halogen, a precursor or a large ligand, or was on Mo or a silicide.", "A random 162 steps were searched again on PET-MAD alone, about three times as hard and from another seed. In rev-vdW-DF2 its top was over 0.1 eV lower (about 14% of a typical barrier) in 24, and that much higher in 11. Only 10 of the lower ones were converged saddles that lead to the products, and those were at most 0.5 eV lower.", "As a test of the program alone, VASP made r²SCAN+rVV10 single points on the same structures for 1099 steps of smaller fragments without spin. Its barriers differed from our DFT code's by a mean 0.004 eV (0.6% of their mean size), and by at most 0.03."], "outcome": "The top is a saddle that was converged on DFT's forces, with a negative curvature along its mode. DFT relaxations from its two sides gave the structures before and after it. Those could stop at 0.05 eV/Å, so either may be a shelf and no true minimum.", "top_above_the_reactants_eV": {"rev-vdW-DF2": 0.04, "r²SCAN+rVV10": 0.06, "optB88-vdW": 0.06, "RPBE": 0.1, "range": "0.06 eV, of values near zero (0.02 eV without RPBE)"}, "top_above_the_free_molecule_eV": {"rev-vdW-DF2": -1.46, "r²SCAN+rVV10": -1.7, "optB88-vdW": -1.57, "RPBE": 0.46, "range": "2.16 eV, 166% of their mean size (0.24 eV without RPBE)", "signs": "differ, but only by RPBE's"}, "reaction_energy_eV": {"rev-vdW-DF2": -2.36, "r²SCAN+rVV10": -2.6, "optB88-vdW": -2.27, "RPBE": -2.18, "range": "0.42 eV, 18% of their mean size (0.33 eV without RPBE)", "signs": "agree"}, "rates": {"about": "By transition-state theory, at kT/h over the highest in free energy of the top and the two sides, with no tunnelling, diffusion or count of equivalent paths. Where two fragments meet, a constant is per site, and is to be multiplied by both coverages. The adsorbate's atoms vibrate harmonically on a rigid slab, with imaginary modes and those under 50 cm⁻¹ raised to that, which understates the entropy of what is loosely bound.", "°C": [200, 300, 400], "forward": {"rev-vdW-DF2_zero_point_change_to_the_top_eV": -0.01, "rev-vdW-DF2_prefactor_over_the_top_at_300_°C_per_s": "2.1e+12", "log10_rate_constant_per_s": {"rev-vdW-DF2": [12.1, 12.1, 12.2], "r²SCAN+rVV10": [11.8, 11.9, 12.0], "optB88-vdW": [11.8, 11.9, 12.0], "RPBE": [11.4, 11.6, 11.7], "range": [0.7, 0.5, 0.5], "range_without_RPBE": [0.3, 0.2, 0.2]}}, "backward": {"rev-vdW-DF2_zero_point_change_to_the_top_eV": -0.01, "rev-vdW-DF2_prefactor_over_the_top_at_300_°C_per_s": "5.8e+11", "log10_rate_constant_per_s": {"rev-vdW-DF2": [-13.7, -9.2, -6.1], "r²SCAN+rVV10": [-16.5, -11.6, -8.1], "optB88-vdW": [-12.9, -8.6, -5.6], "RPBE": [-12.5, -8.2, -5.3], "range": [4.0, 3.4, 2.8], "range_without_RPBE": [3.6, 3.0, 2.5]}}, "from_the_gas": {"about": "Of an ideal gas that is trapped at every collision, and then either leaves or takes this step, on 15 sites a nm².", "collisions_per_site_and_s_at_10_Pa": [3600.0, 3300.0, 3000.0], "log10_chance_per_collision": {"rev-vdW-DF2": [0.0, 0.0, 0.0], "r²SCAN+rVV10": [0.0, 0.0, 0.0], "optB88-vdW": [0.0, 0.0, 0.0], "RPBE": [-13.8, -12.8, -12.0], "range": [13.8, 12.8, 12.0], "range_without_RPBE": [0.0, 0.0, 0.0]}}}, "in_rev-vdW-DF2": {"apart": {"SiI3N(C(CH3)(NCH3))(CH3)*": "N to 1 Si", "SiI2N(C(CH3)(NCH3))(CH3)*": "N to 1 Si; Si to 1 Ir; I to 1 Si", "I*": "I to 1 Si"}, "along_the_path": {"before": {"eV_against_the_top_on_the_structures_mesh": -0.02, "parting_Si16–I17_Å": 2.47, "bonded": "N to 1 Si"}, "top": {"eV_against_the_top_on_the_structures_mesh": 0.0, "parting_Si16–I17_Å": 2.58, "bonded": "N to 1 Si; I to 1 Si"}, "after": {"eV_against_the_top_on_the_structures_mesh": -0.43, "parting_Si16–I17_Å": 3.94, "bonded": "N to 1 Si; I to 2 Ir and 1 Si; I to 1 Si"}}, "at_the_top": {"bonds_to_the_slab_Å": {"N5–Si(s)": [1.89], "I17–Si(s)": [2.95]}, "own_bonds_Å": {"C1–N5": 1.48, "N5–C6": 1.34, "C6–C7": 1.5, "C6–N11": 1.35, "N11–C12": 1.48, "N11–Si16": 1.82, "Si16–I17": 2.58, "Si16–I18": 2.51, "Si16–I19": 2.48}, "bader_charge_e": -0.24, "bader_charges_e": {"C1": 0.28, "N5": -1.35, "C6": 1.0, "C7": 0.01, "N11": -1.42, "C12": 0.28, "Si16": 1.61, "I17": -0.21, "I18": -0.4, "I19": -0.4}, "work_function_eV": {"clean": 4.95, "with_it": 4.21}, "largest_move_of_a_slab_atom_Å": 0.18, "wavenumbers_cm-1": "15i 17 23 28 34 42 63 71 86 90 108 131 159 168 190 204 229 249 263 293 366 377 390 396 425 494 595 655 848 941 999 1036 1045 1085 1086 1126 1164 1342 1352 1368 1394 1398 1412 1419 1432 1439 1441 1490 2899 2940 2941 2975 2995 3011 3016 3040 3049", "structure_Å": "C1 0.00 0.00 2.29; H2 0.03 -0.25 3.36; H3 0.97 0.42 1.98; H4 -0.16 -0.92 1.72; N5 -1.13 0.91 2.01; C6 -1.26 1.98 2.81; C7 -0.05 2.49 3.53; H8 0.24 1.79 4.33; H9 0.79 2.57 2.83; H10 -0.21 3.46 4.01; N11 -2.46 2.57 3.00; C12 -3.69 1.82 2.67; H13 -4.13 2.14 1.71; H14 -4.42 1.96 3.47; H15 -3.43 0.75 2.58; Si16 -2.65 4.22 3.76; I17 -1.22 5.80 2.30; I18 -2.32 3.89 6.22; I19 -5.00 4.93 3.42; Si(s) -1.58 0.93 0.17; Si(s) -0.30 4.28 -0.05"}}, "notes": ["SiI3N(C(CH3)(NCH3))(CH3)* is taken as it lands from the gas, with no full bond from its Si to the slab. A form with one may be much lower, and may be the one in which it lands on another face.", "In RPBE the reactant lies above the free molecule at this structure, so that method's rates here mean little."], "run_times": ["a search for a fragment's poses with the learned potential PET-MAD (115 atoms): 1,540 s on 16 vCPUs (Intel Xeon).", "a search for a step's saddles with the learned potential PET-MAD (115 atoms): 1,764 s on 16 vCPUs (Intel Xeon).", "rev-vdW-DF2 search for a saddle and its ends in our DFT code, with the learned potential PET-MAD choosing the steps, 2 runs (115 atoms): 314 to 1,844 s each on 16 vCPUs (AMD EPYC).", "rev-vdW-DF2 relaxation of a slab in our DFT code (96 atoms): 55 s on 16 vCPUs (AMD EPYC).", "rev-vdW-DF2 single point on a slab in our DFT code, with a search for lower electronic states, 3 runs (96 to 115 atoms): 26 to 408 s each on 16 vCPUs (AMD EPYC, Intel Xeon).", "r²SCAN+rVV10 single point on a slab in our DFT code, with a search for lower electronic states, 2 runs (96 to 115 atoms): 161 to 170 s each on 16 vCPUs (AMD EPYC).", "optB88-vdW single point on a slab in our DFT code, with a search for lower electronic states, 2 runs (96 to 115 atoms): 31 to 72 s each on 16 vCPUs (AMD EPYC).", "RPBE single point on a slab in our DFT code, with a search for lower electronic states, 2 runs (96 to 115 atoms): 26 to 33 s each on 16 vCPUs (AMD EPYC).", "searches for saddles and their ends with a learned potential, and not DFT (115 atoms): 19 s on one shared H100.", "rev-vdW-DF2 force constants of an adsorbate by finite differences in our DFT code, 4 runs (115 atoms): 1,055 to 2,819 s each on 16 vCPUs (AMD EPYC, Intel Xeon)."]}